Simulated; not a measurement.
{"formula": "Mn3Pd12In", "space_group": "P4/mmm", "property": "electric field gradients and quadrupole couplings", "method": {"name": "r²SCAN", "program": "dft", "known_error": "In our tests on 74 crystals, none a known magnet or with a U, 83 quadrupole couplings lay typically 10% from the measured ones, but small ones can be far off, and in four salts with nearly degenerate d orbitals Fe's Mössbauer splittings were mostly 1.6 to 3 times too large."}, "notes": ["Spin–orbit coupling is left out, which can move the gradients at and beside In. In our tests it moved some heavy elements' by next to nothing, and Bi's in Bi₂Se₃ by over half.", "The gradients are those of the magnetic state, whose order, uneven filling of the orbitals or slight distortion can give a site a gradient or an asymmetry that the structure's symmetry forbids.", "The remaining notes are on the crystal's structure and ground state.", "r²SCAN can give a metal moments that are too large, or that the real one lacks, and can choose the wrong order."], "caution": "Some of these results are doubtful; see the notes after them.", "structure": {"cell": {"a": 3.923, "c": 15.729}, "sites": [["Mn", "1a", 0, 0, 0], ["Mn", "2g", 0, 0, 0.2469], ["Pd", "1c", 0.5, 0.5, 0], ["Pd", "1d", 0.5, 0.5, 0.5], ["Pd", "2h", 0.5, 0.5, 0.2458], ["Pd", "4i", 0, 0.5, 0.123], ["Pd", "4i", 0, 0.5, 0.3693], ["In", "1b", 0, 0, 0.5]], "relaxed_in": "r²SCAN", "starting_structure": "a calculated one from the Alexandria database"}, "values": {"sites": null}, "ground_state": {"method": "r²SCAN", "program": "dft", "energy_above_hull_meV_per_atom": 12, "magnetic_order": "ferromagnetic", "kind_of_order_is_decided_in_this_method": false}, "notes_on_the_results": {"notes": ["The gradients are for atoms at rest. Vzz is the tensor's principal value of largest size, in 10²¹ V/m², and η its asymmetry. C_Q is the size of eQVzz/h, for ¹¹⁵In, which has spin 9/2 and Q = +772 mb (Stone, IAEA, INDC(NDS)-0833, 2021). A site's number counts its element's sites in the structure's order. None is given as a value, since a gradient at In didn't settle.", "The gradient at In didn't settle, since its Vzz of about +0.23 changes by 0.06 on a coarser mesh of k-points.", "Vzz at other sites: Mn1 −0.13, Mn2 −0.04, Pd1 −1.69, Pd2 −5.07, Pd3 −2.23, Pd4 −2.21, Pd5 −2.97. Vzz at Mn1 is unsure, since it changes much with the k-points.", "At another element's site that isn't called unsure, a coarser mesh of k-points may change the gradient by up to a quarter, or by 0.04 × 10²¹ V/m² where it is small.", "The remaining notes are on the crystal's structure and ground state.", "The magnetic order is undecided, since the lowest states are too close to rank with confidence."]}, "run_times": {"this_property": ["r²SCAN single point with electric field gradients, 2 runs (16 atoms, spin-polarised): 49 s (392 k-points) and 1.8 min (768 k-points) on 16 vCPUs."]}}